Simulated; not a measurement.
{"formula": "Sc4NiGe8", "space_group": "Pmm2", "property": "optical response and colour of a metal", "method": {"name": "r²SCAN", "program": "dft", "known_error": "In our tests on 21 metals, its reflectance near 633 nm missed the measured one by 4 percentage points in the median, but by 19 to 28 in copper, TiN and AuAl₂, and in an earlier test by 38 in VN."}, "notes": ["The spectrum is that of independent particles, without local fields or spin–orbit coupling. The free electrons' damping isn't calculated, but taken as 0.1 eV. The transitions between bands are smeared by 0.1 eV, and their lifetimes, which would smooth peaks and dips, are left out.", "A reflectance is a flat surface's at normal incidence, and the colour is that of its mirror reflection in daylight. They and ε are means over polarisations. The film is free-standing and has that mean ε, and the sunlight is AM1.5G. The sphere is far smaller than the wavelength, and a value for a range is a mean over photon energy.", "The lowest plasmon is taken as the first energy at which ε₁ rises through zero with an ε₂ under 2, or under 5 if that zero is sharp. The strongest peak of energy loss can lie far higher. Over 8 eV ε₁ often grazes zero, so the plasmon can be many eV wide, and another zero could have counted. Its energy hasn't been tested against measurement."], "values": {"unscreened_plasma_energy_of_free_electrons_eV": 4.14, "least_unscreened_plasma_energy_over_polarisations_eV": 2.07, "polarisation_of_plasmon_and_onset": "along a", "lowest_plasmon_eV": 16.59, "interband_onset_eV": null, "reflectance_percent": {"450 nm": 53, "550 nm": 53, "633 nm": 55, "650 nm": 56}, "permittivity_at_633_nm": {"ε1": 0.13, "ε2": 22}, "interband_ε2": {"0.5 eV": 86, "0.75 eV": 51, "1 eV": 33, "1.25 eV": 24, "1.5 eV": 25, "2 eV": 21, "3 eV": 17, "5 eV": 10}, "colour_CIELAB": {"L*": 78, "a*": 1, "b*": 0, "C*": 1}, "sunlight_absorbed_by_an_opaque_piece_percent": 40, "daylight_through_a_10_nm_film_percent": 21, "width_of_hyperbolic_range_eV": 0.0, "absorption_of_a_small_sphere_in_water_um2_per_um3": {"400 to 700 nm": 13, "700 to 1350 nm": 5.4}, "mean_interband_ε2_from_800_to_2500_nm": 39}, "structure": {"cell": {"a": 3.837, "b": 3.895, "c": 15.458}, "sites": [["Sc", "1a", 0, 0, 0], ["Sc", "1b", 0, 0.5, 0.4901], ["Sc", "1c", 0.5, 0, 0.2047], ["Sc", "1d", 0.5, 0.5, 0.7025], ["Ni", "1a", 0, 0, 0.7823], ["Ge", "1a", 0, 0, 0.3491], ["Ge", "1a", 0, 0, 0.6368], ["Ge", "1b", 0, 0.5, 0.1607], ["Ge", "1b", 0, 0.5, 0.8635], ["Ge", "1c", 0.5, 0, 0.5327], ["Ge", "1c", 0.5, 0, 0.8649], ["Ge", "1d", 0.5, 0.5, 0.0533], ["Ge", "1d", 0.5, 0.5, 0.3448]], "relaxed_in": "r²SCAN", "starting_structure": "a calculated one from the Alexandria database"}, "ground_state": {"method": "r²SCAN", "program": "dft", "energy_above_hull_meV_per_atom": 36, "magnetic_order": "none"}, "notes_on_the_results": {"notes": ["The free electrons' plasma energy is 4.14 eV (5.2 along a, 4.5 along b and 2.1 along c). The plasmon is given for light polarised along a, where the crystal conducts best. That polarisation's ε₁ first rises through zero at 1.57 eV, but with an ε₂ of 26 that is too damped to count as a plasmon. The lowest zero that is sharp, or has little loss, is the plasmon at 16.59 eV.", "For light polarised along a, the ε₂ of the transitions between bands is already over 1 at 0.3 eV, the lowest energy that is looked at, so no onset is given. A clear window, in which it stays under 1 just above the plasmon, is looked for only where the plasmon lies under 5 eV.", "At 633 nm, by axis, ε is −2.7 + 23i along a, −0.21 + 22i along b and 3.3 + 21i along c. Depending on the polarisation, it reflects 58% along a, 55% along b and 52% along c, a contrast of 6 points.", "The absorption of a small sphere of it in water has no strong, clear peak between 0.5 and 5 eV, but rises to 53 μm² per μm³ by 5 eV. The sphere's plasmon needs ε₁ near −3.5 and a small ε₂.", "From 1.74 eV to 2.81 eV, ε₁ is negative for one polarisation and positive for another, and that is the widest of several such stretches. But to count as hyperbolic it has to be larger in size than ε₂ in both, and no such range is 0.05 eV wide. Within that stretch it comes nearest at 1.96 eV, where ε is −2.7 + 23i along a, −0.22 + 22i along b and 3.3 + 21i along c."]}, "run_times": {"this_property": ["r²SCAN single point with independent-particle optics (13 atoms, 256 k-points, 128-point k-mesh for the optics, 182 bands, k·p interpolation between the k-points): 3.2 min on 4 vCPUs (AMD EPYC)."]}}